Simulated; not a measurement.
{"formula": "CaIr2GaGe", "space_group": "P4/nmm", "property": "Mössbauer parameters", "of": {"nucleus": "193Ir"}, "method": {"name": "r²SCAN", "program": "dft", "known_error": "These runs use's own PAW data, which differ from the ground state's."}, "notes": ["Spin–orbit coupling is left out, which can move the gradients at and beside Ir. In our tests it moved some heavy elements' by next to nothing, and Bi's in Bi₂Se₃ by over half."], "values": {"sites": {"Ir1": {"isomer_shift_mm_per_s": -0.45, "quadrupole_splitting_mm_per_s": 2.92, "Vzz_1e21_V_per_m2": 19.0, "asymmetry": 0, "Vzz_axis": "along c"}, "Ir2": {"isomer_shift_mm_per_s": 1.07, "quadrupole_splitting_mm_per_s": -2.36, "Vzz_1e21_V_per_m2": -15.3, "asymmetry": 0, "Vzz_axis": "along c (towards a neighbouring Ge)"}}, "mean_isomer_shift_mm_per_s": 0.31}, "structure": {"origin_choice": 2, "cell": {"a": 4.162, "c": 10.345}, "sites": [["Ca", "2c", 0.25, 0.25, 0.2482], ["Ir", "2a", 0.75, 0.25, 0], ["Ir", "2c", 0.25, 0.25, 0.6369], ["Ga", "2b", 0.75, 0.25, 0.5], ["Ge", "2c", 0.25, 0.25, 0.8724]], "relaxed_in": "r²SCAN", "starting_structure": "a calculated one from the Open Quantum Materials Database"}, "ground_state": {"method": "r²SCAN", "program": "dft", "energy_above_hull_meV_per_atom": 0, "magnetic_order": "none"}, "notes_on_the_results": {"notes": ["The parameters are for atoms at rest. Velocities are for the γ ray of 73 keV. The splitting has the sign of eQVzz, for the ground level's tabulated quadrupole moment Q of +751 mb (Stone, IAEA, INDC(NDS)-0833, 2021). A site's number counts its element's sites in the structure's order.", "By Löwdin's projections in the DFT code, Ir1's d orbitals hold 8.13 electrons, and dxy + dx²−y² − (dxz + dyz)/2 − dz² is −0.22, with z along the axis of Vzz; Ir2's d orbitals hold 8.25 electrons, and dxy + dx²−y² − (dxz + dyz)/2 − dz² is +0.14, with z along the axis of Vzz. These counts move charge from anions to cations, so they compare only between sites with like neighbours, and to about 0.03 electron. A positive imbalance makes Vzz more positive, but uneven p orbitals, which aren't counted, often outweigh it.", "The isomer shift is against Ir metal, from the density at the nucleus by a straight line that is fitted to the measured shifts of 7 sites. So few sites make the known error itself unsure, and five of them are complex ions, which we calculated in salts of our own choice."]}, "run_times": {"this_property": ["r²SCAN single point with electric field gradients (10 atoms, 2,250 k-points): 67 s on 4 vCPUs (Intel Xeon).", "r²SCAN single point with electric field gradients on a coarser k-mesh as a check (10 atoms, 1,014 k-points): 70 s on 4 vCPUs (Intel Xeon).", "r²SCAN single point (10 atoms, 486 k-points): 13 s on 4 vCPUs (AMD EPYC).", "Together these used 10 vCPU-minutes."]}}